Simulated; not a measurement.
{"material": "amorphous ZnSnO₃", "defect": "Zr in place of Sn", "method": "These results are calculated by density functional theory, in the hybrid HSE06 unless a key names another functional. The film is modelled by 6 periodic cells, with no surface, which were chosen from 8 for a low energy and a wide gap. First the learned potential PET-MAD-S 1.6 quenched them from the melt at about 60 K/ps, with springs to keep hot anions from pairing. r²SCAN then aged each by keeping whichever of over 100 local disturbances lowered it, and r²SCAN+rVV10 relaxed it to zero stress. Plain r²SCAN then relaxed its atoms once more. Each site is a random Sn atom of a cell. The film only relaxes about the defect, and isn't melted or annealed with it, so an impurity that was there during growth may be bonded otherwise. Our plane-wave PAW DFT code relaxed each charge at fixed volume and spin, first in r²SCAN (500 eV) from distorted starts and from the neighbouring charges' structures, and then in HSE06 (450 eV) from the best of those, at the k-point (¼, ¼, ¼), with Γ too for the band edges. Spin–orbit coupling and zero-point motion are left out. Charged cells have Kumagai and Oba's correction, and vertical levels that of Gake et al., both in our own code, with the film's dielectric constants from perturbation theory in r²SCAN, at Γ in one to three of its cells.", "known_error": "In our tests, mostly on vacancies, H and main-group guests in oxides and nitrides, a site's thermodynamic level in HSE06 moved by 0.05 eV in VASP at the same structures (root mean square), by 0.2 in a cell four times as large, and by 0.2 with 60% more starts, which moved a mean of six sites by 0.1. Most hardly moved, and a few by 1 eV or more. Those starts moved HSE06's vertical levels by 0.4 eV, and formation energies in both HSE06 and r²SCAN by 0.2, apart from two sites in Si₃N₄. Where we compared them, HSE06's gaps of such cells lay from about 1.5 eV under measured ones (SiO₂ and AlN) to about 1 over (Nb₂O₅), so whether a level near an edge is in a real film's gap isn't settled.", "check_against_measurements": "In HSE06, eleven vertical levels in amorphous oxides were 0.9 eV from measured absorption, photoemission and detrapping energies (root mean square), which misses our bar of 0.6, though an absorption also has the attraction that these leave out. The error in a change was 1.2 eV, against 2.1 for predicting none. HSE06's thermodynamic levels in two silicate glasses failed against redox potentials in melts: under 80% of pairs were in order, and changes were worse than predicting none. A melt compensates each charge and these cells don't, and the errors follow the defect's charge, by about 1 eV for each unit.", "definitions": "A level is the Fermi level at which two relaxed charges are equal in energy, whatever barrier lies between them. A vertical level keeps the atoms of its first charge, and has no attraction between electron and hole. Each method's edges are its own highest filled and lowest empty levels of the same cell with nothing added. They can be tail states, and they and the film's own traps can lie on the miscoordinated atoms that a fast quench leaves. U is the level at which a charge gains an electron less that at which it loses one. It is given only at sites where every carrier is on or beside the defect, and the spin on the Zr changes in both steps with no bond between anions made or broken, so its mean needn't be the difference of the mean levels. A carrier counts as spread if under about half of it lies in a sphere of 15 atoms' volume. So small a cell can't hold a shallow, hydrogen-like state. A state with no unpaired electron is spin-restricted. Each method has its own state of each charge, which is the lowest that it found, except that one with a spread carrier has to be 0.7 eV lower to count, and one with a carrier trapped elsewhere 0.5 eV. Charges that weren't tried can be lower, as the film itself can trap further carriers. A bond is any contact within 0.45 Å of the covalent radii's sum that no third atom bridges at over 80°. Formation energies have the Fermi level at the method's own valence edge, and exchange atoms with ω-Zr and grey Sn. They leave out what the glass itself gained, where undoing the defect shows a gain. If the Zr held all the change, its formal valence would be the charge plus 4. An atom's spin or share is that in its Voronoi cell.", "charges_tried": ["+1", "0", "−1"], "site": "6 of 6", "place_angstrom": [3.22, 4.43, 0.62], "bonds_of_the_Sn_that_was_there_in_r2scan": "O at 2.02, O at 2.03, O at 2.06, O at 2.08, O at 2.13, O at 2.16 Å", "the_host_cells_atoms_by_number_of_bonds_in_r2scan": {"O": {"3": 43, "4": 20}, "Sn": {"5": 6, "6": 15}, "Zn": {"4": 16, "5": 5}}, "structure_before_relaxing_made_from_the_r2scan_host": {"lattice_angstrom": [[10.931, -0.06, -0.038], [-0.057, 10.764, -0.009], [-0.039, -0.009, 11.216]], "positions_angstrom": {"O1": [8.85, 0.82, 0.41], "O2": [0.03, 9.98, 2.48], "O3": [3.78, 0.92, 6.0], "O4": [9.13, 6.54, 5.35], "O5": [6.94, 2.47, 2.72], "O6": [0.09, 7.4, 3.5], "O7": [7.5, 9.18, 10.05], "O8": [3.66, 3.14, 4.32], "O9": [6.67, 7.82, 4.94], "O10": [1.49, 5.23, 7.82], "O11": [2.49, 6.38, 4.69], "O12": [9.9, 8.09, 0.79], "O13": [5.19, 1.1, 9.05], "O14": [1.04, 8.43, 9.97], "O15": [1.39, 2.72, 6.97], "O16": [0.16, 9.62, 6.33], "O17": [8.4, 1.33, 8.66], "O18": [10.15, 7.43, 7.9], "O19": [6.67, 2.05, 6.4], "O20": [10.23, 5.59, 9.91], "O21": [7.55, 6.45, 10.49], "O22": [5.57, 5.61, 3.37], "O23": [9.93, 2.51, 2.31], "O24": [7.69, 4.59, 1.11], "O25": [5.06, 8.12, 0.39], "O26": [9.46, 3.15, 10.82], "O27": [7.79, 9.44, 2.19], "O28": [5.07, 5.14, 11.92], "O29": [5.25, 8.93, 8.5], "O30": [4.6, 8.67, 2.99], "O31": [5.09, 5.97, 9.47], "O32": [0.3, 4.28, 4.61], "O33": [3.5, 3.14, 10.13], "O34": [3.05, 5.8, 2.16], "O35": [7.09, 6.81, 7.83], "O36": [1.99, 7.91, 7.73], "O37": [4.65, 6.7, 6.61], "O38": [9.16, 1.73, 5.3], "O39": [0.8, 2.66, 9.71], "O40": [2.32, 9.14, 4.65], "O41": [3.38, 0.27, -0.01], "O42": [0.52, 0.4, 0.07], "O43": [6.07, 10.71, 4.37], "O44": [2.33, 0.14, 8.51], "O45": [4.39, 9.18, 6.18], "O46": [8.46, 4.35, 4.12], "O47": [1.25, 1.35, 3.98], "O48": [6.56, 2.66, 10.96], "O49": [4.16, 3.8, 7.36], "O50": [7.84, 9.45, 6.82], "O51": [10.45, 5.29, 1.55], "O52": [6.58, 4.74, 5.91], "O53": [3.79, 0.43, 2.8], "O54": [4.28, 2.77, 1.44], "O55": [10.21, 10.38, 8.95], "O56": [8.44, 6.71, 2.8], "O57": [9.21, 9.49, 4.53], "O58": [6.89, 4.1, 8.69], "O59": [9.34, 4.28, 7.21], "O60": [1.84, 5.34, 10.55], "O61": [5.78, 0.16, 0.94], "O62": [2.3, 8.64, 1.45], "O63": [1.64, 3.3, 1.23], "Sn64": [4.01, 10.29, 4.56], "Sn65": [5.57, 5.25, 7.63], "Sn66": [2.43, 3.54, 8.43], "Sn67": [6.09, 7.77, 9.91], "Sn68": [9.93, 1.39, 9.9], "Sn69": [8.26, 2.65, 1.21], "Sn70": [8.15, 3.34, 5.93], "Sn71": [9.49, 8.31, 6.16], "Sn72": [0.61, 9.2, 0.56], "Sn73": [0.19, 4.24, 11.27], "Sn74": [0.83, 6.62, 9.08], "Sn75": [0.87, 9.58, 8.2], "Sn76": [7.26, 6.0, 4.41], "Sn77": [6.1, 8.25, 6.81], "Sn78": [6.52, 4.71, 10.6], "Sn79": [9.45, 8.53, 2.76], "Sn80": [2.96, 7.67, 6.04], "Sn81": [4.05, 9.67, 1.27], "Sn82": [4.84, 1.62, 10.95], "Sn83": [10.13, 5.52, 3.56], "Zn84": [8.95, 6.29, 0.67], "Zn85": [6.49, 8.99, 3.42], "Zn86": [2.28, 2.12, 5.45], "Zn87": [10.54, 2.41, 4.13], "Zn88": [4.13, 10.63, 7.94], "Zn89": [0.66, 10.25, 4.46], "Zn90": [6.7, 2.13, 8.45], "Zn91": [7.51, 10.12, 0.45], "Zn92": [8.22, 10.15, 8.62], "Zn93": [5.88, 4.02, 2.28], "Zn94": [1.99, 7.36, 3.0], "Zn95": [-0.34, 0.94, 1.79], "Zn96": [8.82, 5.83, 8.37], "Zn97": [3.6, 5.01, 3.98], "Zn98": [4.89, 2.59, 5.84], "Zn99": [4.8, 6.81, 1.9], "Zn100": [5.79, 1.03, 2.75], "Zn101": [7.88, 0.27, 5.33], "Zn102": [1.96, 1.11, 10.2], "Zn103": [0.22, 4.29, 6.56], "Zn104": [2.72, 2.17, 2.69], "Zr105": [3.22, 4.43, 0.62]}}, "gap_in_hse06_ev": 2.66, "gap_in_r2scan_ev": 1.42, "levels": [{"charges": "+1/0", "above_valence_edge_in_hse06_ev": 0.47, "below_conduction_edge_in_hse06_ev": 2.19, "above_valence_edge_in_r2scan_ev": -0.11, "notes_on_hse06": ["Here the spin changes on the atoms beside the Zr, and hardly on the Zr itself."]}, {"charges": "0/−1", "above_valence_edge_in_hse06_ev": null, "below_conduction_edge_in_hse06_ev": null, "notes_on_hse06": ["Here there is no value, as a carrier is spread over the cell at charge −1."]}], "vertical_levels": [{"from_charge": "+1", "to_charge": "0", "above_valence_edge_in_hse06_ev": 1.88, "below_conduction_edge_in_hse06_ev": 0.78}], "gained_by_the_glass_itself_in_hse06_ev": 0.02, "states_in_hse06": [{"charge": "+1", "unpaired_electrons": 1, "carriers": "on or beside the defect", "lowest_of_the_charges_tried_at_fermi_levels": "below 0.47 eV", "formation_energy_in_r2scan_ev": -5.27, "correction_included_in_hse06_ev": 0.13, "bonds_of_the_added_Zr": "O at 2.03, O at 2.03, O at 2.04, O at 2.08, O at 2.19, O at 2.31 Å", "atoms_with_most_spin": [{"atom": "O54", "spin": 0.8, "from_the_added_atom_angstrom": 2.2, "bonds": "Zr at 2.19, Sn at 2.20 Å"}, {"atom": "O28", "spin": 0.13, "from_the_added_atom_angstrom": 2.0, "bonds": "Sn at 2.01, Zr at 2.03, Zn at 2.06, Zn at 2.29 Å"}], "other_minima": [{"uncorrected_energy_over_this_in_hse06_ev": -0.12, "unpaired_electrons": 1, "carriers": "some trapped elsewhere in the film"}, {"uncorrected_energy_over_this_in_hse06_ev": 0.91, "unpaired_electrons": 1}], "unpaired_electrons_tried_in_either_method": [1], "starts": {"HSE06": 4, "r²SCAN": 15}, "largest_force_ev_per_angstrom": 0.029, "relaxed_positions_of_atoms_that_moved_over_0.15_angstrom": {"O4": [8.91, 6.68, 5.73], "O6": [0.11, 7.2, 3.44], "O9": [6.59, 7.96, 4.99], "O13": [5.36, 0.99, 8.92], "O16": [0.12, 9.77, 6.46], "O21": [7.44, 6.48, 10.68], "O22": [5.66, 5.73, 3.43], "O24": [7.91, 4.5, 1.04], "O28": [5.23, 4.83, 12.08], "O31": [5.05, 5.87, 9.62], "O32": [0.18, 4.21, 4.53], "O33": [3.49, 2.91, 10.05], "O35": [6.98, 6.87, 7.97], "O38": [9.0, 1.75, 5.3], "O43": [5.97, 10.84, 4.34], "O51": [10.57, 5.24, 1.39], "O54": [4.34, 2.68, 1.28], "O55": [10.21, 10.27, 9.06], "O56": [8.5, 6.66, 2.95], "O57": [9.47, 9.4, 4.47], "O60": [1.96, 5.14, 10.3], "O63": [1.79, 3.28, 1.24], "Sn69": [8.28, 2.52, 1.12], "Sn71": [9.47, 8.5, 6.23], "Sn73": [0.26, 4.13, 11.16], "Sn76": [7.3, 6.17, 4.57], "Sn82": [4.96, 1.47, 10.78], "Sn83": [10.1, 5.35, 3.31], "Zn84": [9.24, 6.34, 0.24], "Zn85": [6.52, 9.15, 3.47], "Zn87": [10.42, 2.3, 4.14], "Zn93": [6.47, 4.29, 2.44], "Zn96": [8.78, 5.99, 7.76], "Zn100": [5.63, 1.2, 2.71], "Zn101": [7.55, 0.5, 5.55], "Zn104": [2.51, 2.19, 2.81]}}, {"charge": "0", "unpaired_electrons": 0, "lowest_of_the_charges_tried_at_fermi_levels": "above 0.47 eV", "formation_energy_in_r2scan_ev": -5.38, "bonds_of_the_added_Zr": "O at 2.05, O at 2.06, O at 2.06, O at 2.10, O at 2.14, O at 2.27 Å", "other_minima": [{"uncorrected_energy_over_this_in_hse06_ev": 0.06, "unpaired_electrons": 0}], "unpaired_electrons_tried_in_either_method": [0], "starts": {"HSE06": 2, "r²SCAN": 8}, "largest_force_ev_per_angstrom": 0.05, "relaxed_positions_of_atoms_that_moved_over_0.15_angstrom": {"O4": [8.91, 6.69, 5.73], "O6": [0.1, 7.2, 3.44], "O9": [6.62, 7.96, 4.97], "O10": [1.45, 5.29, 7.69], "O16": [0.12, 9.79, 6.44], "O21": [7.48, 6.5, 10.64], "O24": [7.87, 4.52, 1.07], "O28": [5.22, 5.0, 12.04], "O32": [0.2, 4.23, 4.51], "O33": [3.44, 2.91, 10.05], "O35": [7.01, 6.89, 7.94], "O41": [3.45, 0.12, -0.11], "O43": [5.96, 10.86, 4.32], "O51": [10.53, 5.27, 1.37], "O54": [4.22, 2.61, 1.32], "O56": [8.5, 6.68, 2.95], "O57": [9.48, 9.42, 4.46], "O60": [1.98, 5.13, 10.29], "Sn71": [9.48, 8.52, 6.21], "Sn73": [0.25, 4.15, 11.15], "Sn76": [7.3, 6.15, 4.55], "Sn83": [10.09, 5.35, 3.29], "Zn84": [9.24, 6.38, 0.23], "Zn85": [6.51, 9.16, 3.45], "Zn93": [6.33, 4.26, 2.38], "Zn96": [8.81, 6.01, 7.77], "Zn100": [5.52, 1.29, 2.69], "Zn101": [7.54, 0.52, 5.52]}}, {"charge": "−1", "unpaired_electrons": 1, "carriers": "some spread over the cell", "bonds_of_the_added_Zr": "O at 2.05, O at 2.05, O at 2.06, O at 2.10, O at 2.13, O at 2.28 Å", "atoms_with_most_spin": [{"atom": "Sn74", "spin": 0.04, "from_the_added_atom_angstrom": 4.3, "bonds": "O at 1.98, O at 2.00, O at 2.04, O at 2.14, O at 2.18, O at 2.25 Å"}], "unpaired_electrons_tried_in_either_method": [1], "starts": {"HSE06": 3, "r²SCAN": 8}, "largest_force_ev_per_angstrom": 0.033, "relaxed_positions_of_atoms_that_moved_over_0.15_angstrom": {"O4": [8.91, 6.69, 5.74], "O6": [0.09, 7.21, 3.44], "O9": [6.62, 7.97, 4.97], "O16": [0.14, 9.8, 6.44], "O21": [7.47, 6.5, 10.65], "O24": [7.85, 4.52, 1.08], "O28": [5.2, 5.01, 12.04], "O33": [3.43, 2.93, 10.05], "O35": [7.01, 6.9, 7.95], "O41": [3.44, 0.12, -0.12], "O43": [5.96, 10.86, 4.32], "O50": [7.77, 9.59, 6.82], "O51": [10.52, 5.29, 1.36], "O54": [4.21, 2.62, 1.32], "O56": [8.49, 6.68, 2.95], "O57": [9.47, 9.43, 4.46], "O60": [1.96, 5.18, 10.34], "Sn71": [9.48, 8.52, 6.22], "Sn73": [0.24, 4.17, 11.14], "Sn76": [7.3, 6.16, 4.55], "Sn83": [10.08, 5.35, 3.29], "Zn84": [9.25, 6.39, 0.22], "Zn85": [6.51, 9.17, 3.45], "Zn93": [6.31, 4.26, 2.39], "Zn96": [8.83, 6.02, 7.79], "Zn100": [5.51, 1.3, 2.69], "Zn101": [7.54, 0.52, 5.53]}}]}